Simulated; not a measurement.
{"formula": "RbTl2CdCl5", "space_group": "Immm", "property": "refractive index and optical absorption", "method": {"name": "r²SCAN+rVV10 by independent particles, moved to HSE06's gap, without excitons, local fields, phonons or spin–orbit coupling", "program": "dft", "known_error": "In our tests on 54 crystals with direct gaps over 1.2 eV, it missed the refractive index measured below the gap by 3% on average, while Abbe numbers were about a quarter too high, and absorption near the edge was often only half the measured."}, "notes": ["If p, d or f levels of Tl form a band edge, spin–orbit coupling mixes them, which can shrink the spread between polarisations.", "The onsets rest on HSE06's gap, which is too narrow in such halides, and leave out excitons, which lower a real edge and so take back part of that error. In our tests on five, that gap lay from 1.5 eV under the measured edge of absorption to 0.3 above it.", "In our tests on five halides of Tl or Pb, HSE06's gap with the coupling was 0.4 to 1.0 eV narrower than the measured one.", "Coordinates of k are in the reciprocal axes of the conventional cell.", "The remaining notes are on the crystal's structure and ground state.", "Without spin–orbit coupling, the gap in r²SCAN+rVV10 of a halide of Tl or Pb is typically about 10% too narrow.", "With spin–orbit coupling a gap in r²SCAN+rVV10 is usually too narrow, so it needn't be nearer the real one than the gap without."], "caution": "Some of these results are doubtful; see the notes after them.", "structure": {"cell": {"a": 5.047, "b": 7.292, "c": 15.129}, "sites": [["Rb", "2a", 0, 0, 0], ["Tl", "4j", 0.5, 0, 0.2928], ["Cd", "2c", 0.5, 0.5, 0], ["Cl", "2d", 0.5, 0, 0.5], ["Cl", "8l", 0, 0.2506, 0.3752]], "relaxed_in": "r²SCAN+rVV10", "starting_structure": "a calculated one from the Alexandria database"}, "values": {"refractive_index_at_long_wavelengths": 1.87, "electronic_permittivity": 3.5, "refractive_index_at_589_nm": 1.92, "refractive_index_at_589_nm_by_polarisation": {"along a": 1.89, "along b": 1.89, "along c": 1.98}, "birefringence_at_long_wavelengths": 0.072, "birefringence_at_589_nm": 0.083, "abbe_number": 24, "onset_of_direct_absorption_at_1_per_μm_eV": 4.19, "onset_above_band_gap_eV": 0.14, "onset_of_direct_absorption_at_10_per_μm_eV": 5.03, "direct_absorption_at_589_nm_per_μm": 0, "efficiency_of_an_ideal_solar_cell_0.5_μm_thick_by_direct_absorption_percent": 0.0}, "ground_state": {"method": "r²SCAN+rVV10", "program": "dft", "energy_above_hull_meV_per_atom": 47, "magnetic_order": "none"}, "notes_on_the_results": {"notes": ["Every transition is moved up by 0.57 eV, which makes the least direct gap 4.17 eV, as in HSE06. The band gap in HSE06 is 4.05 eV, and without phonons nothing is absorbed between the two.", "The transition across r²SCAN+rVV10's least direct gap, at the zone-boundary point k = (0, 0, 1), is allowed: its Kane energy 2|p|²/m is 3.19 eV, as a mean over polarisations (0.00 along a, 0.00 along b and 9.6 along c).", "Some polarisation reaches 1 per μm at 4.17 eV, and at 5.08 eV all of them do, a spread of 0.91 eV. By axis, it is first reached at 5.08 eV along a, 4.58 eV along b and 4.17 eV along c.", "Up to 11 eV, the mean ε₂, smoothed by 0.1 eV, has peaks of 2.4 at 5.4 eV, 6.2 at 6.7 eV and 3.0 at 9.6 eV.", "Spin–orbit coupling, which is left out, narrows the least direct gap by 0.13 eV, and may move the onsets by as much."]}, "run_times": {"this_property": ["HSE06 single point with band energies (9 atoms, 32 k-points, bands at 4 k-points): 9 s on 16 vCPUs (AMD EPYC).", "r²SCAN+rVV10 single point with independent-particle optics (9 atoms, 64 k-points, 32-point k-mesh for the optics, 94 bands, k·p interpolation between the k-points): 30 s on 4 vCPUs (AMD EPYC).", "r²SCAN+rVV10 single point with independent-particle optics (9 atoms, 64 k-points, 1 k-point for the optics, 24 empty bands): 30 s on 4 vCPUs (Intel Xeon).", "Together these used 6.4 vCPU-minutes."]}}